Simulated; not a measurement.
{"material": "amorphous SiO₂/largely crystalline HfO₂ with an oxide layer of 50% Lu and 50% V", "family": "dipole layers between amorphous silica and largely crystalline hafnia", "design": {"dopant": "V", "codopant": "Lu", "share": 50}, "added_cations_1e14_per_cm2": {"Lu": 3.63, "V": 3.63}, "method": "Learned potentials made this structure. NEP89 quenched the two films, and PET-MAD relaxed them, and then, with every mass set to 25 u, melted the middle of the stack at 5000 K, held it at 3200 K for 4.5 ps, cooled it to 1400 K in 9 ps and then to 100 K, and relaxed it. r²SCAN at 500 eV (PAW, Γ point, dipole correction) then relaxed it for up to 12 steps, towards 0.12 eV/Å. Atoms tagged 0 stayed where the potentials put them, and those tagged 2 moved as one body. The undoped stacks' and crystalline oxides' values were calculated beforehand in the DFT code, with the same PAW files. A threshold shift is the vacuum step of a blank, which is the same stack with a layer of HfO₂, less this stack's.", "check_against_measurements": "This method missed its check: for six elements, differences between mean shifts were 0.32 V off, where 0.25 was allowed and predicting no change gives 0.44. That supports a large change's direction, and not its size. The other quantities are unchecked. No measured shift was compared for Lu. No measured shift was compared for V.", "limits": "There is no silicon channel, gate metal or fixed charge, and the layer was put at the interface by hand. The potentials have no explicit long-range electrostatics. PET-MAD's energies favour large dipoles more than r²SCAN's do, so it probably exaggerates differences between layers. The slab's free faces can set its gap. The melt's height is fixed by an assumed volume for each oxide, which the added thickness mostly repeats.", "note": "This is one small glass. Its step scatters from glass to glass by 0.6 to 1.2 V, depending on the layer, so only the mean of many is a prediction. A state's shares are as the DFT code divides it among the atoms, and another division would give other shares.", "zero_of_the_shifts": "The blank only adds HfO₂ to HfO₂, which should shift nothing, yet its vacuum step lies 0.26 ± 0.05 V from that of the stack with no layer, for an unknown cause. So the zero of these shifts is unsure by about that much, and those from the blank were mostly more negative than the measured ones. This layer's mean shift is negative from the blank and positive from the stack with no layer, so the calculation doesn't show which way it moves a threshold.", "threshold_shift_of_all_cells_V": {"mean": -0.132, "standard_error": 0.076, "cells": 128, "mean_from_the_stack_with_no_layer": 0.132}, "r2SCAN": {"vacuum_step_hafnia_less_silica_eV": -1.189, "slab_gap_eV": 2.383, "highest_filled_state_shares": {"Si": 0.0, "O": 0.92, "Hf": 0.04, "Lu": 0.03, "V": 0.01}, "lowest_empty_state_shares": {"Si": 0.0, "O": 0.27, "Hf": 0.01, "Lu": 0.01, "V": 0.7}, "threshold_shift_V": -0.833, "largest_force_left_eV_per_angstrom": 0.117, "dopants": {"Lu": {"effective_coordination_number": 5.14, "oxygen_bond_angstrom": 2.191, "share_of_its_oxygens_on_Si": 0.29, "share_of_its_oxygens_on_Hf": 0.62}, "V": {"effective_coordination_number": 3.75, "oxygen_bond_angstrom": 1.712, "share_of_its_oxygens_on_Si": 0.27, "share_of_its_oxygens_on_Hf": 0.33}}, "Si_O_Si_bridges": 43, "oxygens_on_one_Si": 10, "O_O_bonds": 0}, "structure_from_the_learned_potentials": {"cell_angstrom": [10.5, 10.5, 30.0], "elements": "Si O Si O Si O Si Si O O O Si O Si O O O Si O O O O Si O Si O O O O Si O O O O O O Si Si Si Si Si O O O O O Si O O O O O O O O O Si O O O Si Si O O O Si O Si O O Si Si O O Hf Hf O O Hf O Hf O O O O Hf Hf O Hf O Hf O O Hf O O O O O Hf O Hf O O O O Hf O O O O Hf O O Hf O O Hf Hf O O Hf O Hf Hf O Hf O O O Hf O O O Hf O O O O O O Hf Hf O Lu O O O O O O Lu O O O O V O O Lu O O V O O V Lu V", "tags": "010100001111110111111101100110010010111010000111100000100001010011010010121221122121122112221112211121211111221211112211122212121221221222121222111111111111111111111111", "positions_angstrom": [[3.743, 9.258, 7.486], [5.635, 4.352, 10.275], [0.996, 9.025, 6.645], [3.988, 2.663, 11.415], [5.669, 6.847, 7.653], [3.729, 0.395, 7.7], [1.188, 6.043, 6.326], [9.689, 3.949, 6.094], [5.741, 8.233, 16.471], [3.108, 2.81, 13.906], [6.698, 6.961, 14.384], [8.739, 1.087, 9.477], [3.227, 0.472, 12.437], [1.808, 5.462, 10.533], [6.398, 7.084, 9.078], [4.344, 6.09, 15.433], [5.282, 5.094, 12.779], [7.826, 1.906, 11.925], [0.395, 4.732, 10.138], [9.079, 10.141, 10.109], [4.341, 8.346, 14.227], [0.604, 0.561, 12.628], [3.985, 4.706, 6.447], [5.41, 1.712, 13.548], [3.988, 1.849, 12.853], [5.349, 4.508, 5.521], [6.988, 3.467, 7.355], [8.785, 2.212, 10.64], [10.168, 1.108, 17.363], [10.188, 5.199, 8.76], [9.614, 4.097, 7.721], [8.662, 2.961, 16.047], [8.946, 6.193, 9.044], [3.477, 3.138, 6.685], [8.981, 9.506, 12.733], [4.702, 2.614, 8.767], [2.902, 8.964, 14.765], [5.292, 7.402, 15.161], [4.287, 3.509, 10.07], [4.295, 1.884, 7.382], [6.358, 4.642, 11.689], [2.595, 9.152, 6.337], [4.532, 5.652, 7.697], [8.241, 4.316, 5.389], [0.747, 9.041, 8.256], [3.03, 4.577, 9.936], [9.709, 0.302, 13.386], [7.785, 8.132, 10.871], [1.94, 8.922, 13.427], [8.18, 1.117, 6.35], [0.695, 7.567, 5.978], [9.844, 1.242, 8.36], [0.072, 10.287, 6.157], [0.232, 5.026, 5.508], [1.635, 9.524, 10.802], [2.716, 5.594, 5.922], [6.854, 4.629, 6.203], [5.634, 1.477, 6.57], [7.288, 1.22, 8.761], [7.066, 3.278, 12.264], [9.772, 1.103, 6.708], [8.163, 9.613, 11.33], [5.046, 8.304, 7.15], [3.22, 8.6, 8.88], [7.514, 5.681, 11.219], [7.695, 6.747, 10.006], [6.85, 6.189, 6.713], [1.738, 8.546, 9.518], [0.929, 5.877, 7.936], [10.278, 2.436, 5.91], [1.879, 10.109, 12.298], [7.044, 1.832, 7.265], [5.977, 6.265, 19.772], [3.063, 3.059, 22.598], [2.44, 6.166, 16.701], [1.814, 6.551, 24.185], [5.918, 4.805, 24.609], [10.237, 4.232, 13.458], [2.176, 9.897, 20.607], [0.668, 4.802, 24.611], [1.815, 3.053, 24.185], [3.458, 10.004, 19.171], [8.313, 3.052, 22.599], [7.254, 1.016, 20.328], [7.131, 0.63, 15.88], [9.726, 8.301, 23.081], [7.065, 3.053, 24.185], [9.54, 3.334, 18.827], [3.314, 2.92, 20.472], [0.67, 8.302, 24.605], [4.477, 8.305, 23.08], [5.592, 10.055, 22.795], [4.159, 4.767, 20.957], [0.361, 5.399, 19.548], [4.577, 1.289, 21.015], [0.67, 1.304, 24.608], [8.312, 6.556, 22.598], [1.57, 3.789, 19.794], [8.546, 9.652, 18.395], [3.67, 6.621, 20.333], [3.111, 4.807, 24.557], [7.828, 6.846, 20.453], [0.34, 6.55, 22.795], [9.681, 1.432, 20.878], [5.829, 10.333, 18.22], [4.236, 8.454, 20.971], [5.593, 10.209, 20.172], [6.442, 4.322, 16.817], [0.342, 3.054, 22.795], [3.061, 10.052, 22.597], [9.674, 6.847, 13.574], [9.727, 4.801, 23.082], [1.562, 5.742, 14.737], [2.037, 1.339, 20.671], [7.26, 9.561, 16.946], [1.715, 6.787, 20.115], [8.362, 1.307, 24.556], [1.813, 10.052, 24.182], [8.878, 9.971, 20.272], [0.454, 10.036, 19.712], [2.897, 4.15, 16.243], [9.727, 1.304, 23.081], [5.919, 1.303, 24.61], [7.063, 6.554, 24.184], [8.263, 2.869, 20.481], [3.112, 8.303, 24.555], [8.365, 4.455, 17.534], [3.111, 1.305, 24.55], [7.118, 3.914, 19.229], [8.359, 4.804, 24.553], [4.477, 4.805, 23.082], [9.383, 4.8, 21.0], [8.362, 8.304, 24.557], [8.311, 10.055, 22.599], [5.375, 4.695, 18.482], [5.591, 3.054, 22.796], [3.062, 6.554, 22.598], [5.92, 8.306, 24.608], [4.382, 3.075, 18.824], [0.338, 10.052, 22.795], [3.732, 6.058, 18.32], [4.479, 1.303, 23.079], [7.065, 10.054, 24.186], [5.591, 6.556, 22.794], [3.491, 4.926, 13.769], [1.642, 7.033, 10.138], [3.071, 10.43, 15.376], [9.886, 0.179, 14.971], [4.471, 2.068, 16.127], [9.451, 8.135, 20.975], [2.321, 1.759, 17.448], [0.612, 1.812, 19.149], [8.536, 8.385, 15.702], [0.898, 2.422, 15.417], [1.884, 5.477, 12.186], [7.142, 0.414, 11.571], [9.941, 1.715, 15.882], [8.683, 5.756, 15.922], [0.791, 5.65, 17.627], [6.452, 2.412, 15.248], [2.386, 8.027, 16.011], [7.025, 8.74, 20.433], [2.78, 2.519, 15.954], [8.817, 6.103, 18.83], [8.731, 1.614, 13.247], [8.397, 6.988, 14.844], [3.948, 0.22, 17.258], [0.453, 5.627, 13.435]]}, "structure_after_r2SCAN": {"cell_angstrom": [10.5, 10.5, 30.0], "elements": "Si O Si O Si O Si Si O O O Si O Si O O O Si O O O O Si O Si O O O O Si O O O O O O Si Si Si Si Si O O O O O Si O O O O O O O O O Si O O O Si Si O O O Si O Si O O Si Si O O Hf Hf O O Hf O Hf O O O O Hf Hf O Hf O Hf O O Hf O O O O O Hf O Hf O O O O Hf O O O O Hf O O Hf O O Hf Hf O O Hf O Hf Hf O Hf O O O Hf O O O Hf O O O O O O Hf Hf O Lu O O O O O O Lu O O O O V O O Lu O O V O O V Lu V", "tags": "010100001111110111111101100110010010111010000111100000100001010011010010121221122121122112221112211121211111221211112211122212121221221222121222111111111111111111111111", "positions_angstrom": [[3.743, 9.258, 7.486], [5.647, 4.312, 10.274], [0.996, 9.025, 6.645], [4.026, 2.602, 11.413], [5.669, 6.847, 7.653], [3.729, 0.395, 7.7], [1.188, 6.043, 6.326], [9.689, 3.949, 6.094], [5.764, 8.238, 16.33], [3.225, 2.636, 13.901], [6.755, 6.818, 14.349], [8.738, 1.027, 9.466], [3.299, 0.36, 12.389], [1.825, 5.422, 10.533], [6.398, 7.084, 9.078], [4.445, 5.954, 15.433], [5.328, 5.003, 12.78], [7.836, 1.813, 11.935], [0.401, 4.72, 10.13], [9.034, 10.038, 10.013], [4.332, 8.131, 14.106], [0.661, 0.553, 12.591], [3.985, 4.706, 6.447], [5.54, 1.578, 13.45], [4.085, 1.719, 12.813], [5.349, 4.508, 5.521], [6.988, 3.467, 7.355], [8.834, 2.094, 10.674], [10.325, 0.856, 17.336], [10.188, 5.199, 8.76], [9.614, 4.097, 7.721], [8.881, 2.784, 16.028], [8.946, 6.193, 9.044], [3.477, 3.138, 6.685], [9.075, 9.44, 12.651], [4.702, 2.614, 8.767], [2.933, 8.79, 14.72], [5.336, 7.288, 15.083], [4.295, 3.477, 10.081], [4.295, 1.884, 7.382], [6.396, 4.576, 11.677], [2.595, 9.152, 6.337], [4.532, 5.652, 7.697], [8.241, 4.316, 5.389], [0.747, 9.041, 8.256], [3.036, 4.529, 9.925], [9.772, 0.228, 13.342], [7.769, 8.061, 10.906], [1.933, 8.857, 13.409], [8.18, 1.117, 6.35], [0.695, 7.567, 5.978], [9.844, 1.242, 8.36], [0.072, 10.287, 6.157], [0.232, 5.026, 5.508], [1.628, 9.484, 10.796], [2.716, 5.594, 5.922], [6.854, 4.629, 6.203], [5.634, 1.477, 6.57], [7.288, 1.22, 8.761], [7.131, 3.223, 12.239], [9.772, 1.103, 6.708], [8.185, 9.541, 11.296], [5.046, 8.304, 7.15], [3.22, 8.6, 8.88], [7.536, 5.615, 11.193], [7.688, 6.71, 10.006], [6.85, 6.189, 6.713], [1.74, 8.516, 9.516], [0.929, 5.877, 7.936], [10.278, 2.436, 5.91], [1.909, 10.05, 12.289], [7.044, 1.832, 7.265], [6.155, 6.016, 19.712], [3.275, 2.765, 22.543], [2.572, 5.975, 16.704], [2.026, 6.256, 24.129], [6.129, 4.511, 24.553], [10.348, 4.022, 13.444], [2.419, 9.619, 20.532], [0.879, 4.507, 24.556], [2.026, 2.759, 24.129], [3.672, 9.721, 19.072], [8.524, 2.758, 22.544], [7.482, 0.74, 20.278], [7.316, 0.489, 15.848], [9.938, 8.007, 23.025], [7.276, 2.759, 24.13], [9.739, 3.073, 18.78], [3.521, 2.638, 20.417], [0.882, 8.007, 24.55], [4.688, 8.011, 23.025], [5.803, 9.76, 22.74], [4.39, 4.474, 20.896], [0.577, 5.137, 19.512], [4.778, 0.992, 20.962], [0.881, 1.009, 24.552], [8.523, 6.262, 22.543], [1.782, 3.518, 19.743], [8.736, 9.39, 18.325], [3.906, 6.341, 20.285], [3.322, 4.512, 24.501], [8.026, 6.566, 20.417], [0.552, 6.255, 22.74], [9.908, 1.158, 20.815], [6.058, 10.153, 18.186], [4.436, 8.18, 20.912], [5.832, 9.946, 20.123], [6.618, 4.068, 16.783], [0.554, 2.759, 22.739], [3.273, 9.758, 22.542], [9.718, 6.638, 13.527], [9.939, 4.507, 23.026], [1.637, 5.544, 14.747], [2.255, 1.059, 20.597], [7.437, 9.399, 16.879], [1.944, 6.52, 20.039], [8.573, 1.012, 24.501], [2.025, 9.757, 24.126], [9.119, 9.685, 20.192], [0.685, 9.737, 19.653], [3.067, 3.96, 16.194], [9.939, 1.01, 23.026], [6.131, 1.009, 24.555], [7.275, 6.26, 24.128], [8.485, 2.592, 20.424], [3.323, 8.009, 24.5], [8.555, 4.231, 17.521], [3.323, 1.011, 24.494], [7.316, 3.675, 19.212], [8.57, 4.51, 24.498], [4.688, 4.51, 23.026], [9.599, 4.518, 20.951], [8.574, 8.01, 24.501], [8.523, 9.761, 22.544], [5.557, 4.413, 18.443], [5.802, 2.76, 22.741], [3.274, 6.26, 22.543], [6.132, 8.012, 24.552], [4.599, 2.77, 18.773], [0.55, 9.758, 22.74], [3.923, 5.784, 18.269], [4.691, 1.009, 23.024], [7.277, 9.76, 24.13], [5.802, 6.261, 22.738], [3.557, 4.764, 13.788], [1.675, 6.998, 10.139], [3.185, 10.243, 15.335], [10.009, 0.029, 14.909], [4.662, 1.863, 16.048], [9.655, 7.836, 20.91], [2.534, 1.521, 17.426], [0.829, 1.555, 19.086], [8.65, 8.192, 15.638], [1.093, 2.22, 15.436], [1.938, 5.369, 12.18], [7.165, 0.329, 11.552], [10.121, 1.522, 15.874], [8.74, 5.564, 15.884], [0.929, 5.342, 17.577], [6.639, 2.261, 15.171], [2.453, 7.825, 15.959], [7.236, 8.461, 20.371], [2.964, 2.311, 15.94], [9.022, 5.842, 18.8], [8.726, 1.502, 13.268], [8.458, 6.791, 14.798], [4.186, -0.024, 17.178], [0.524, 5.442, 13.446]]}, "run_times": ["melt and quench of 2 cells with the learned potential PET-MAD, 64 runs (168 atoms): 2,407 to 5,410 s each on 4 vCPUs (AMD EPYC, Intel Xeon).", "r²SCAN relaxation, 128 runs (168 atoms): 108 to 1,601 s each on 16 vCPUs (AMD EPYC, Intel Xeon).", "HSE06 single point, 4 runs (168 atoms): 664 to 1,218 s each on 16 vCPUs (AMD EPYC, Intel Xeon)."]}